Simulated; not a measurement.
{"formula": "Ba2TiSi2O8", "space_group": "P4bm", "property": "point defect", "of": {"defect": "F on O's site", "site": ["O", "2a", 0, 0, 0.7833]}, "method": {"name": "r²SCAN supercell at one k-point, searched from several starting structures in PBEsol, corrected for its size, and set against HSE06's band edges", "program": "VASP 6.6.1, with our DFT code for the band edges and the permittivity, and pydefect 0.10.1 for the correction"}, "notes": ["Only the nearest neighbours are listed, so longer bonds may be left out.", "The remaining notes are on the crystal's structure and ground state.", "In a wide-gap oxide of Ti, V, Nb, Ta, Mo or W, the gap in r²SCAN is typically 0 to 15% below the measured edge of absorption, by our tests."], "caution": "Some of these results are doubtful; see the notes after them.", "structure": {"cell": {"a": 8.552, "c": 5.214}, "sites": [["Ba", "4c", 0.1731, 0.6731, 0], ["Ti", "2a", 0, 0, 0.4596], ["Si", "4c", 0.3719, 0.8719, 0.4831], ["O", "2a", 0, 0, 0.7833], ["O", "2b", 0.5, 0, 0.3673], ["O", "4c", 0.3736, 0.8736, 0.7884], ["O", "8d", 0.0772, 0.2073, 0.3518]], "relaxed_in": "r²SCAN", "starting_structure": "a measured one from the Crystallography Open Database"}, "values": {"stable_charges": null, "transition_levels": null, "formation_energy_with_fermi_level_at_valence_band_top_eV": null, "formation_energy_with_fermi_level_in_mid_gap_eV": null}, "ground_state": {"method": "r²SCAN", "program": "our DFT code", "energy_above_hull_meV_per_atom": 0, "magnetic_order": "none"}, "notes_on_the_results": {"notes": ["Charges from +1 to −1 were calculated, in a supercell of 52 atoms whose images lie 10.0 Å apart. There, at one mean-value k-point, away from Γ, VASP relaxed 13 defect structures with PBEsol, and then, with r²SCAN, the best at each charge that the defect held. A relaxation stops, often at its first step in the second functional, once it is predicted to gain under 4 meV more in the first or 8 meV in the second, and that gain is counted. One that runs out of steps may have up to 50 meV left. The size correction (after Kumagai and Oba) uses a static permittivity of 8.1 to 16.4 by axis. Of three sites it is on the one that is lowest at a charge of +1, by 0.52 and 1.69 eV in PBEsol. Its other charges were started only there, and on another site its levels may differ. Of the four sites that O has, only three were calculated.", "The band edges are HSE06's, by our DFT code, 5.8 eV apart. Aligned by the mean electrostatic potential, HSE06's valence-band top lies 0.80 eV below r²SCAN's, and its conduction-band bottom 0.70 eV above r²SCAN's, whose gap is 4.36 eV with the supercell's settings. Unless it is said below, a deep level stays put while those edges move, so its depth changes by that edge's shift.", "The defect's levels aren't settled, since at a charge of 0 a run didn't finish or didn't settle.", "The study goes on without counting those runs of the defect, so none of the numbers below is settled. As the Fermi level rises through the gap, the defect's charge goes from +1 to 0. (+1/0) lies 4.14 eV above the valence-band top and 1.71 eV below the conduction-band bottom. A missing state could only deepen the donor level.", "At a charge of +1, it has 1 Ti at 1.82 Å, where O had 1 Ti at 1.69 Å. At a charge of 0, with one unpaired electron and 94% of the atoms' spin on one Ti, it has 1 Ti at 1.95 Å, where O had 1 Ti at 1.69 Å, and lies 0.4 Å off the site.", "Formation energy, not settled: −0.57 eV with the Fermi level in mid-gap (−3.49 eV at the valence-band top and 0.65 eV at the conduction-band bottom), under the conditions of growth that favour the defect most, with chemical potentials, counted from the elements at 0 K, of −4.94 eV for F and −4.45 eV for O, in equilibrium with solid BaTiSi₃O₉ from the Materials Project, solid BaF₂ from the Materials Project, solid TiSi from the Materials Project and solid Ba₂Ti₂Si₂O₉F₂ from the Materials Project. Where the energy is below zero, the defect would form until it had moved the Fermi level.", "At a charge of 0 the defect can capture a hole from the valence-band top, which frees 4.14 eV. Its luminescence isn't settled, since its levels aren't, so these numbers are only for information. The atoms then move, by 7.1 amu^½ Å in mass-weighted distance, and give 1.55 eV to phonons, so the emission peaks at 2.59 eV. Of that relaxation, 0.49 eV is the correction for the cell's size, mostly for the ions' polarisation beyond it. The motion and its forces are only those within the cell. By the forces that set off that motion, the phonons' mean energy is 71 meV, and so the Huang–Rhys factor is 22. That makes the band 0.78 eV wide at half its height in the cold, and 0.83 eV at 300 K. The two states' parabolas cross 1.1 eV up, which is the classical barrier to capture without light. Any error in HSE06's gap passes into these energies.", "At a charge of 0 at least one starting structure didn't settle, or rearranged the whole cell, and is left out."], "on_the_method": {"known_error": "Twenty donors' levels were 0.15 eV from measured ones on average, but the seven deeper than 0.1 eV were 0.4 off and the worst 1.4; formation energies were 0.5 eV off for Schottky and Frenkel pairs, nearly all in halides, and a like calculation of neutral oxygen vacancies was 0.8 eV off."}}, "run_times": {"this_property": ["Our DFT code, r²SCAN single point (26 atoms, 24 k-points): 9 s on 4 vCPUs (Intel Xeon 6975P-C).", "Our DFT code, HSE06 single point with band energies (26 atoms, 16 k-points, bands at 5 k-points): 2.0 min on 16 vCPUs (AMD EPYC).", "Our DFT code, r²SCAN single point with band energies (26 atoms, 54 k-points, bands at 4 k-points): 25 s on 4 vCPUs (Intel Xeon 6975P-C).", "Our DFT code, r²SCAN DFPT Γ-point phonons, permittivity and Born charges with their ground state (26 atoms, 24 k-points, further k-points of its own for the field's response): 98 s on 16 vCPUs (AMD EPYC).", "pydefect, finite-size charge corrections, 14 runs: 2 to 3 s each on 4 vCPUs (AMD EPYC), summing to 29 s.", "Its runs, timed or not, include those on the perfect crystal, and any on an element, but not those behind its hull of competing phases."]}}